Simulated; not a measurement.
{"formula": "Na2AsS2", "space_group": "C2/m", "property": "electric field gradients and quadrupole couplings", "method": {"name": "r²SCAN", "program": "dft", "known_error": "In our tests on 74 crystals, 83 quadrupole couplings of various elements lay typically 10% from the measured ones, and within 25% four times in five, though small ones can be far off."}, "notes": ["The gradients are for atoms at rest. Vzz is the tensor's principal value of largest size. A coupling is the size of eQVzz/h, for the isotope's tabulated quadrupole moment Q (Stone, IAEA, INDC(NDS)-0833, 2021). A site's number counts its element's sites in the structure's order."], "caution": "The crystal's structure or ground state is in some doubt; see the notes after the results.", "values": {"sites": {"Na1": {"Vzz_1e21_V_per_m2": -1.17, "asymmetry": 0.7, "isotope": "23Na", "quadrupole_coupling_size_MHz": 2.93, "highest_NQR_line_MHz": 1.58}, "Na2": {"Vzz_1e21_V_per_m2": 0.83, "asymmetry": 0.76, "isotope": "23Na", "quadrupole_coupling_size_MHz": 2.08, "highest_NQR_line_MHz": 1.14}, "As": {"Vzz_1e21_V_per_m2": 14.4, "asymmetry": 0.32, "Vzz_axis": "at 53° to its shortest bond (to S)", "isotope": "75As", "quadrupole_coupling_size_MHz": 108, "highest_NQR_line_MHz": 54.9}, "S1": {"Vzz_1e21_V_per_m2": 17.0, "asymmetry": 0.08, "isotope": "33S", "quadrupole_coupling_size_MHz": 28.6, "highest_NQR_line_MHz": 14.3}, "S2": {"Vzz_1e21_V_per_m2": 18.5, "asymmetry": 0.11, "isotope": "33S", "quadrupole_coupling_size_MHz": 31.1, "highest_NQR_line_MHz": 15.6}}}, "structure": {"cell": {"a": 14.156, "b": 5.371, "c": 6.613, "beta": 106.86}, "sites": [["Na", "4i", 0.0438, 0, 0.3025], ["Na", "4i", 0.3419, 0, 0.1126], ["As", "4i", 0.2599, 0, 0.5383], ["S", "4i", 0.1607, 0, 0.7529], ["S", "4i", 0.4113, 0, 0.7593]], "relaxed_in": "r²SCAN", "starting_structure": "a calculated one from the Alexandria database"}, "ground_state": {"method": "r²SCAN", "program": "dft", "energy_above_hull_meV_per_atom": 76, "magnetic_order": "none"}, "notes_on_the_results": {"notes": ["By Löwdin's projections, As's p orbital along the axis of Vzz holds 0.84 electrons, and the two across it 1.09 each on average. These counts move charge from anions to cations, so they compare only between sites with like neighbours, and to about 0.03 electron. In our tests such counts followed large changes of a gradient, but not always those of about 10%.", "At Na1, Na2, S1 and S2, a coarser mesh of k-points may change the gradient by up to a quarter, or by 0.04 × 10²¹ V/m² where it is small.", "The remaining notes are on the crystal's structure and ground state.", "The ground state's bands, in r²SCAN, touch or overlap only slightly, and that functional can close a real gap."]}, "run_times": {"this_property": ["r²SCAN single point with electric field gradients, 2 runs (10 atoms): 12 s (880 k-points) and 34 s (1,755 k-points) on 16 vCPUs.", "r²SCAN single point (10 atoms, 420 k-points): 16 s on 16 vCPUs (Intel Xeon).", "Together these used 17 vCPU-minutes."]}}